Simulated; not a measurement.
{"formula": "SrSnO3", "space_group": "Imma", "property": "point defect", "of": {"defect": "Sn vacancy"}, "method": {"name": "r²SCAN supercell at one k-point, searched from several starting structures in PBEsol, corrected for its size, and set against HSE06's band edges, with the energies of the states that are stable or nearly so from a larger supercell of 130 atoms", "program": "VASP 6.6.1, with our DFT code for the band edges and the permittivity, our DFT code for the search for higher spins, and pydefect 0.10.1 for the correction", "known_error": "This sort of defect wasn't checked systematically, but donors' levels deeper than 0.1 eV were 0.4 eV from measured ones on average, and anion vacancies' 0.6 eV, and localised holes were up to 0.8 eV too deep; formation energies were 0.5 eV off for Schottky and Frenkel pairs, nearly all in halides, and a like calculation of neutral oxygen vacancies was 0.8 eV off; those tests had no larger supercell."}, "notes": ["Charges from +4 to −4 were calculated, in a supercell of 60 atoms whose images lie 9.9 Å apart. There, at one mean-value k-point, away from Γ, VASP relaxed 79 defect structures with PBEsol, and then, with r²SCAN, the best at each charge that the defect held. A relaxation stops, often at its first step in the second functional, once it is predicted to gain under 4 meV more in the first or 8 meV in the second, and that gain is counted. One that runs out of steps may have up to 50 meV left. The size correction (after Kumagai and Oba) uses a static permittivity of 13 to 22 by axis.", "The remaining notes are on the crystal's structure and ground state.", "The gap in r²SCAN is typically 20 to 30% too narrow, by our tests."], "caution": "Some of these results are doubtful; see the notes after them.", "values": {"host_band_gap_eV": 3.47, "stable_charges": null, "transition_levels": [{"charges": "+4/+3", "above_valence_band_eV": null, "below_conduction_band_eV": null}, {"charges": "+3/+1", "above_valence_band_eV": null, "below_conduction_band_eV": null}, {"charges": "+1/0", "above_valence_band_eV": null, "below_conduction_band_eV": null}, {"charges": "0/-3", "above_valence_band_eV": 1.7, "below_conduction_band_eV": 1.78}, {"charges": "-3/-4", "above_valence_band_eV": 1.85, "below_conduction_band_eV": 1.62, "kind": "hole localised at the defect"}], "formation_energy_with_fermi_level_at_valence_band_top_eV": {"+4": null, "+3": 3.04, "+2": 4.15, "+1": 5.18, "0": 6.54, "-1": 8.43, "-2": 10.21, "-3": 11.62, "-4": 13.47}, "formation_energy_with_fermi_level_in_mid_gap_eV": 6.42, "growth_for_these_energies": {"favours_the_defect": "most", "chemical_potentials_from_elements_at_0_K_eV": {"Sn": -4.08}, "in_equilibrium_with": ["O₂ gas at 1000 K and 1 bar", "solid Sr₃Sn₂O₇ from the Materials Project"]}, "opposite_growth": {"chemical_potentials_from_elements_at_0_K_eV": {"Sn": 0.0}, "in_equilibrium_with": ["elemental Sn"], "adds_to_formation_energy_eV": 4.08}, "unpaired_electrons": {"+4": 2, "+3": 1, "+1": 1, "0": 0, "-3": 1, "-4": 0}}, "structure": {"cell": {"a": 5.717, "b": 8.051, "c": 5.763}, "sites": [["Sr", "4e", 0, 0.25, 0.4927], ["Sn", "4a", 0, 0, 0], ["O", "4e", 0, 0.25, 0.9268], ["O", "8g", 0.25, 0.0402, 0.25]], "relaxed_in": "r²SCAN", "starting_structure": "a calculated one from the Materials Project"}, "ground_state": {"method": "r²SCAN", "program": "our DFT code", "energy_above_hull_meV_per_atom": 0, "magnetic_order": "none"}, "notes_on_the_results": {"notes": ["The perfect crystal gains by a distortion that a defect or a carrier set off in another calculation, so it is probably unstable at 0 K, and these numbers are for the undistorted form.", "Aligned by the mean electrostatic potential, HSE06's valence-band top lies 0.81 eV below r²SCAN's, and its conduction-band bottom 0.08 eV above r²SCAN's, whose gap is 2.58 eV with the supercell's settings. These values leave out spin–orbit coupling, which hardly changes the ground state's gap. Unless it is said below, a deep level stays put while those edges move, so its depth changes by that edge's shift.", "With r²SCAN, VASP also relaxed the states that are stable or nearly so in a larger supercell, of 130 atoms whose images lie 12.7 Å apart, and corrected them likewise. That changed their energies by +0.23 eV at +4, +0.21 eV at +3, +0.19 eV at +2, +0.12 eV at +1, +0.06 eV at 0, +0.21 eV at −1, −0.25 eV at −2, −0.21 eV at −3, −0.16 eV at −3 with the hole trapped, −0.38 eV at −3 with the hole trapped in another way and −0.43 eV at −4. The results include those changes, while the structures, the relaxation that follows a capture and any other state's energy are the first cell's. Counting from the valence-band top, the first cell alone gave (+4/+3) at 0.75 eV; (+3/+1) at 1.12 eV; (+1/0) at 1.42 eV; (0/−1) at 1.74 eV; (−1/−3) at 1.85 eV; (−3/−4) at 1.98 eV. Not all of that is settled. A still larger cell might move (0/−3) and (−3/−4) by up to as much again, either way.", "The level (0/−3) takes more than one electron at once (negative U), and there the charge −1 lies 0.20 eV higher and −2 lies 0.28 eV higher. At the level (−3/−4) the hole is localised on a pair of O that were 2.97 Å apart. Its energy is taken from the orbital that it empties, in the distorted cell with that orbital filled, since r²SCAN would spread it out, and moves with the valence-band top from r²SCAN to HSE06.", "At a charge of −4, its 6 nearest O (at first 2.06 Å away) move about 0.1 Å outwards. At a charge of 0, one O atom nearby moves 1.7 Å, and then has 2 O at 1.46 to 1.50 Å. At a charge of +1, with one unpaired electron and 85% of the atoms' spin on four O, one O atom nearby moves 1.7 Å, and then has 2 O at 1.39 to 1.42 Å. At a charge of +3, with one unpaired electron and 55% of the atoms' spin on one O, one O atom nearby moves 2.8 Å, into the empty site, and then has 2 O at 1.43 to 1.47 Å, while one other O atom moves 1.7 Å, and 5 atoms have between them formed 3 O–O bonds of 1.38 to 1.47 Å. At a charge of +4, with two unpaired electrons and 87% of the atoms' spin on four O, one O atom nearby moves 1.8 Å, and then has 2 O at 1.36 to 1.44 Å, while one other O atom moves 1.4 Å, and 5 atoms have between them formed 3 O–O bonds of 1.31 to 1.44 Å. At a charge of −3 the defect has the localised hole. It is shared by two O, which close from 2.97 to 2.69 Å and hold 36% of its orbital each. Farther out, two O at 2.84 to 5.57 Å move most, by 0.35 Å.", "At a charge of +2 it or the atoms near it can rearrange, but the best such structure that was found seems to miss being stable by 0.03 eV (which isn't settled) where it comes nearest: one O atom nearby moves 2.0 Å, into the empty site, and then has 2 O at 1.39 to 1.55 Å, while one other O atom moves 1.3 Å, and 4 atoms have between them formed 3 O–O bonds of 1.39 to 1.55 Å.", "Where a closed shell's last filled and first empty orbitals lay close in energy and were at least partly localised, our DFT code relaxed it in r²SCAN both without spin and as a triplet, in the first supercell. For the charge of +4, where they lay 0.42 eV apart, the triplet was then relaxed in VASP too, and there it lies 0.24 eV lower than the closed shell, and so takes its place. The spins' order may differ in the larger supercell, where they weren't compared. No state with opposed spins and no net moment was sought.", "No figures are given for its capture of an electron at a charge of −3, since the larger supercell changed the energies of the two charges, but the atoms' relaxation between them was calculated only in the smaller one.", "At a charge of +4 and +2 at least one starting structure didn't settle, or rearranged the whole cell, and is left out. At a charge of −2 or above, the vacancy's holes can bond the anions around it in many ways. So further starting structures brought those anions together, or moved one towards the empty site. The most promising new structures, if any, were also relaxed in r²SCAN, and count where it finds them clearly lower. A still lower one isn't ruled out.", "This method gives each carrier all of its band edge's move from r²SCAN to HSE06, or none of it, though a carrier may really take a part. Carriers that several atoms near the defect share, or that spread widely only in the larger supercell, are given none, which may leave the calculated state too low at a charge of +4, +3, +1 and −1. So the energy at a charge of +4 turns on that, and isn't settled. That leaves the list of stable charges and the levels (+4/+3), (+3/+1) and (+1/0) unsettled.", "By this method a hole also traps itself in the perfect crystal, by 0.40 eV, so no more than the rest of its depth binds it to the defect.", "These numbers aren't settled, and are only for information. The charges that came out stable are +4, +3, +1, 0, −3 and −4. With the Fermi level at the valence-band top, the formation energy came out at 2.31 eV at a charge of +4. Counted from the valence-band top, the runs put the level (+4/+3) at 0.73 eV, the level (+3/+1) at 1.07 eV and the level (+1/0) at 1.35 eV.", "O₂ is taken as no richer than at 1000 K and 1 bar, and all else is at 0 K. With the Fermi level less than 0.10 eV below the conduction-band bottom its energy is below zero, so it would form until it had pushed the Fermi level back.", "The size correction reaches 3.6 eV in the first supercell, so the energy at a charge of −4 is less sure. Each charge's spin was chosen at a k-point that splits degenerate levels, and in PBEsol unless another came close there or a triplet was run as above, so a higher one may be the true one. Only the nearest neighbours are listed, so longer bonds may be left out. HSE06 often makes so wide a gap too narrow, by a few tenths of an eV or, in the widest, by over 2 eV, so levels may lie further from one edge or both than is given, and one just inside the true gap may be missed. The edges' error also passes into the formation energies of charged states, and of those with a shallow or localised carrier.", "Another form of this crystal is 4 meV per atom lower, so this one may be unstable to a distortion that this supercell can't hold."]}, "run_times": {"this_property": ["Our DFT code, r²SCAN single point (10 atoms, 4×4×4 k-mesh): 7 s on 4 vCPUs (AMD EPYC).", "Our DFT code, HSE06 single point with band energies (10 atoms, 4×4×4 k-mesh, bands at 1 k-point): 32 s on 16 vCPUs (AMD EPYC).", "Our DFT code, r²SCAN single point with band energies (10 atoms, 5×5×5 k-mesh, bands at 4 k-points): 8 s on 4 vCPUs (AMD EPYC).", "Our DFT code, r²SCAN DFPT Γ-point phonons, permittivity and Born charges with their ground state (10 atoms, 5×5×5 k-mesh, further k-points of its own for the field's response): 25 s on 16 vCPUs (AMD EPYC).", "pydefect, finite-size charge corrections, 94 runs: 2 to 7 s each on 4 vCPUs, summing to 3.9 min.", "Our DFT code, r²SCAN relaxation of a supercell's atoms, to compare its spins, 2 runs (59 atoms, 1 k-point): 2.2 min (3 steps) and 8.8 min (spin-polarised, 6 steps) on 4 vCPUs (Intel Xeon).", "Its runs, timed or not, include those on the perfect crystal, and any on an element, but not those behind its hull of competing phases."]}}